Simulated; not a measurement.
{"formula": "Rb3Dy2YS6", "space_group": "C2/m", "property": "electric field gradients and quadrupole couplings", "method": {"name": "r²SCAN+rVV10", "program": "our DFT code", "known_error": "In our tests on 74 crystals, 83 quadrupole couplings of various elements lay typically 10% from the measured ones, and within 25% four times in five, though small ones can be far off."}, "notes": ["The gradients are for atoms at rest. Vzz is the tensor's principal value of largest size. A coupling is the size of eQVzz/h, for the isotope's tabulated quadrupole moment Q (Stone, IAEA, INDC(NDS)-0833, 2021). A site's number counts its element's sites in the structure's order.", "Any hyperfine field from the 4f moments of Dy is left out.", "The remaining notes are on the crystal's structure and ground state.", "Dy is calculated as trivalent, with its 4f electrons held in the core, so their moment and levels are left out. Its PAW file is pslibrary's, regenerated with an added f projector that was set by agreement with VASP.", "The gap in r²SCAN+rVV10 is usually too narrow, but the 4f levels that are left out, above all Pr's and Tb's, can really lie inside a wide gap, and make the real one narrower still."], "caution": "Some of these results are doubtful; see the notes after them.", "structure": {"cell": {"a": 6.997, "b": 12.12, "c": 7.959, "beta": 107.04}, "sites": [["Rb", "2a", 0, 0, 0], ["Rb", "4g", 0, 0.3334, 0], ["Dy", "4h", 0, 0.1667, 0.5], ["Y", "2d", 0, 0.5, 0.5], ["S", "4i", 0.2308, 0, 0.6938], ["S", "8j", 0.2315, 0.3331, 0.6938]], "relaxed_in": "r²SCAN+rVV10", "starting_structure": "a calculated one from the Alexandria database"}, "values": {"sites": {"Rb1": {"Vzz_1e21_V_per_m2": -6.96, "asymmetry": 0.0, "Vzz_axis": "at 45° to its shortest bond (to S)", "isotope": "87Rb", "quadrupole_coupling_size_MHz": 22.5, "highest_NQR_line_MHz": 11.2}, "Rb2": {"Vzz_1e21_V_per_m2": -6.96, "asymmetry": 0.0, "Vzz_axis": "at 45° to its shortest bond (to S)", "isotope": "87Rb", "quadrupole_coupling_size_MHz": 22.5, "highest_NQR_line_MHz": 11.2}, "Dy": {"Vzz_1e21_V_per_m2": null}, "Y": {"Vzz_1e21_V_per_m2": 2.17, "asymmetry": 0.01}, "S1": {"Vzz_1e21_V_per_m2": 0.146, "asymmetry": 0.94, "isotope": "33S", "quadrupole_coupling_size_MHz": 0.245, "highest_NQR_line_MHz": 0.14}, "S2": {"Vzz_1e21_V_per_m2": 0.143, "asymmetry": 0.98, "isotope": "33S", "quadrupole_coupling_size_MHz": 0.24, "highest_NQR_line_MHz": 0.138}}}, "ground_state": {"method": "r²SCAN+rVV10", "program": "our DFT code", "energy_above_hull_meV_per_atom": 0, "magnetic_order_without_4f_moments": "none"}, "notes_on_the_results": {"notes": ["In 10²¹ V/m², Vzz comes out as +4.42 (asymmetry 0.00) at Dy. That isn't given as a value, since the 4f electrons are frozen as a round shell, which leaves out their own gradient.", "Where the asymmetry is near 1, Vzz's sign and axis say little."]}, "run_times": {"this_property": ["Our DFT code, r²SCAN+rVV10 single point with electric field gradients (12 atoms, 120 k-points): 11 s on 16 vCPUs (Intel Xeon)."]}}